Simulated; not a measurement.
{"formula": "Sr2SnO2S2", "space_group": "C2/m", "property": "refractive index and optical absorption", "method": {"name": "r²SCAN by independent particles, moved to HSE06's gap, without excitons, local fields, phonons or spin–orbit coupling", "program": "dft", "known_error": "In our tests on 54 crystals with direct gaps over 1.2 eV, it missed the refractive index measured below the gap by 3% on average, while Abbe numbers were about a quarter too high, and absorption near the edge was often only half the measured."}, "notes": ["The onsets share the error of HSE06's gap. In our tests on 150 semiconductors to which it gave 1 to 4 eV, HSE06 missed the measured gap by 0.3 eV on average, and was up to about 1 eV too narrow in ionic ones.", "Coordinates of k are in the reciprocal axes of the conventional cell.", "The remaining notes are on the crystal's structure and ground state.", "The gap in r²SCAN is typically 20 to 30% too narrow, by our tests."], "values": {"refractive_index_at_long_wavelengths": 2.16, "electronic_permittivity": 4.64, "refractive_index_at_589_nm": 2.23, "refractive_index_at_589_nm_by_polarisation": {"at 18° from a": 2.12, "at 14° from c": 2.25, "along b": 2.33}, "birefringence_at_long_wavelengths": 0.172, "birefringence_at_589_nm": 0.212, "abbe_number": 20, "onset_of_direct_absorption_at_1_per_μm_eV": 3.84, "onset_above_band_gap_eV": 0.36, "onset_of_direct_absorption_at_10_per_μm_eV": 4.16, "direct_absorption_at_589_nm_per_μm": 0, "efficiency_of_an_ideal_solar_cell_0.5_μm_thick_by_direct_absorption_percent": 0.3}, "structure": {"cell": {"a": 12.135, "b": 3.831, "c": 7.023, "beta": 121.19}, "sites": [["Sr", "4i", 0.1881, 0, 0.7279], ["Sn", "2a", 0, 0, 0], ["O", "4i", 0.1811, 0, 0.075], ["S", "4i", 0.4455, 0, 0.7004]], "relaxed_in": "r²SCAN", "starting_structure": "a calculated one from the Alexandria database"}, "ground_state": {"method": "r²SCAN", "program": "dft", "energy_above_hull_meV_per_atom": 65, "magnetic_order": "none"}, "notes_on_the_results": {"notes": ["Every transition is moved up by 0.66 eV, which makes the least direct gap 3.68 eV, as in HSE06. The band gap in HSE06 is 3.48 eV, and without phonons nothing is absorbed between the two.", "The transition across r²SCAN's least direct gap, at the zone-boundary point k = (0.5, 0.5, 0), is forbidden or nearly so: its Kane energy 2|p|²/m is under 0.01 eV. The first transition at that point whose mean Kane energy is 1 eV or more lies 2.62 eV higher.", "Some polarisation reaches 1 per μm at 3.74 eV, and at 4.04 eV all of them do, a spread of 0.31 eV. The first polarisation lies at 3° from c and the last nearly perpendicular to the bc plane, 85° apart.", "Up to 11 eV, the mean ε₂, smoothed by 0.1 eV, has peaks of 3.5 at 4.8 eV and 12 at 7.4 eV."]}, "run_times": {"this_property": ["HSE06 single point with band energies (7 atoms, 72 k-points, bands at 5 k-points): 10 s on 16 vCPUs (AMD EPYC).", "r²SCAN single point with independent-particle optics (7 atoms, 135 k-points, 67 bands, k·p interpolation between the k-points): 44 s on 4 vCPUs (AMD EPYC).", "r²SCAN single point with independent-particle optics (7 atoms, 135 k-points, 1 k-point for the optics, 24 empty bands): 13 s on 4 vCPUs (AMD EPYC).", "Together these used 6.5 vCPU-minutes."]}}